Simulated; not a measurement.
{"film": "Rh", "face": "Rh(111)", "precursor": "Rh(CH2CHCH2)(CO)2", "co_reactants": ["CH3OH"], "about": "A calculated cycle of thermal atomic layer deposition (ALD), in growth on one face of the film itself, so it says nothing of nucleation on another material. Its values are calculated, and use a measurement only where they say so. The precursor and the process may never have been tried, and volatility wasn't calculated. * marks an adsorbed species, (g) a gas and (s) a solid. Formulas show which atoms are joined, and no multiple bonds.", "caveat": "In rev-vdW-DF2's tests of this slab with Cl, CO and an adatom, a finer k-mesh than the energies' moved an energy of adsorption by up to 0.01 eV (0.6%), a wider cell (where the site was the same) by 0.04 eV (2.1%), and more held layers by 0.06 eV (3.0%), where the percentages are of those energies' mean size. The clean slab has no moment in rev-vdW-DF2, but r²SCAN+rVV10 has a magnetic state that is 3 meV an atom lower, which isn't used.", "series": ["Thermal ALD on Rh(111) with CH3OH, in which the metal's precursor changes", "Thermal ALD on Rh(111) from Rh(CH2CHCH2)(CO)2, in which the co-reactant changes", "Thermal ALD from Rh(CH2CHCH2)(CO)2 and CH3OH, in which the film or its face changes"], "conditions": "Rh(CH2CHCH2)(CO)2 at 10 Pa for 2 s, then CH3OH at 100 Pa for 10 s, each followed by 5 s in vacuum.", "method": {"slab": "The slab was cut from the crystal at rev-vdW-DF2's lattice (a = 3.811 Å), and is 6.6 Å thick, with its lowest 50% of atoms held.", "dft": "Plane-wave PAW DFT in our DFT code. Each adsorbed fragment and each step was calculated alone on a slab about 11 to 14 Å wide. Learned potentials proposed poses and paths, and rev-vdW-DF2 gave the structures and the adsorbates' harmonic vibrations. r²SCAN+rVV10, optB88-vdW and RPBE are single points on those. optB88-vdW is close kin to rev-vdW-DF2, so their agreement shows little. RPBE has no dispersion, and can leave a molecule unbound on those structures, which acts as a false barrier to its landing, so its kinetics means little for bulky precursors.", "network": "The steps were listed by rule: the loss of each ligand, the scissions of small fragments, chosen transfers of H and of ligands, and the ways to volatile products. A step outside that list may be faster. A metal complex or silane that any of our cycles doses is taken only in the pose in which it lands, even where a step makes it on the face. Some have a form that is lower by 0.2 to about 2 eV, so such a step can be far too slow. A larger ligand breaks down only by the one or two routes that a rough search with the learned potential PET-MAD found easiest, and takes H in one order. That choice matters: for one Ru precursor, adding other cycles' carbon fragments cut the growth 7 to 600 times, and the precursor's own deposition thousands of times.", "rates": "Harmonic transition-state theory, on the adsorbates' own modes less a saddle's lowest, with those under 50 cm⁻¹ raised to that, and ideal gases with their full entropy. There's no tunnelling, and equivalent paths count once. Diffusion and a molecule's landing in its adsorbed state are assumed to have no barrier. An atom joins or leaves a solid, with no barrier, as a bare adatom. On a flat face a lone one usually lies well above the solid, so the last ligand may leave more easily at a real step or island. A metal atom can also do so with one of the face's O, as at a kink, and in a further run with one halogen. Either can give etching, which may or may not be real. Where DFT's layers of a compound film's own elements, or of Al or Zn, gather into islands, atoms also pass straight between those and the solids, which can speed etching as well as growth, though a step's values are a lone adatom's. Other atoms first have to leave theirs.", "simulation": "Our own mean-field rate equations, with 15 sites a nm² and nothing fitted to measurements, ran from the clean face for up to 100 cycles. Residues can go on building up for thousands, so even a growth that isn't marked as still changing may later fall, or stop. By-products never return, one with a metal, Si or B but no C or H leaves no faster than its vapour pressure in that functional allows (where it isn't also a reactant, and the calculated solids and 100 Pa of O2 can make it up; RPBE's is often many powers of ten above the others', and can give false etching), and the face keeps its structure. In a cycle, residues stay on top and block the face, and a solid that their chemical potentials favour is only noted. The precursor was also run by itself, on the steps that all its cycles on this face share, and once more with its metal's carbides, nitrides, oxides and phosphides free to grow and one atomic layer of the film within reach. Any carbon of its own can also become graphite, with no barrier, in a third such run, and in no other. In those three its own O, and its N except on a nitride, are crowded as its other fragments are. No other solid has a surface of its own, so the model can miss the growth of an oxide that ends a real window. The cycles ended sooner only where they repeated exactly, or were very slow to integrate. Any others are marked as still changing if their deposit varied by over 5% plus 0.005 atoms a nm² in the last 30, unless they swing. A swing's mean can depend on the time steps. Bare foreign adatoms that are under 1e-20 a site name no solid, unless the face also holds islands of them, or bare carbon chains.", "crowding": "A fragment's binding weakens as in DFT's layers of it, or of one with the same two or more atoms other than H, and steeply beyond the densest, which a small cell can make too sharp for a large ligand. Any other, and NH3, is raised by the layer's spreading pressure times its van der Waals footprint, and if it's volatile by at most its binding. Any attraction in DFT's layers is left out, unless single atoms gather into islands. A gas with a calculated vapour pressure counts as volatile above 1e-4 Pa, a sharp switch that can itself start or stop the growth. Only this cycle's own layers lend their curves, so another cycle on this face may crowd the same fragment differently. A molecule that may lie on top of the layer takes almost no room, so one that evaporates slowly can pile up past a layer. A metal complex's saddle is raised as its reactants are, and any other by the mean of its two sides. There are no hydrogen bonds between unlike species, so NH3 and H2O are hindered too much. In 5678 of our rev-vdW-DF2 calculations of a fragment or a saddle in a layer of another, made after this rule was chosen, the mean rise was 0.52 eV, and 0.80 eV by this rule, whose mean error was 0.50 eV (77% of the rises' mean size). 40% of those layers were of O, CO, Cl or F, and 75% on pure metals. A full layer can jam, since a step's products need their whole size in it, which can give a false lack of growth. Growth can be very sensitive to those sizes: making one residue 7% smaller cut one cycle's a hundredfold, and giving fragments that differ only in H their own sizes, in place of one, moved some onsets by over 200 K, in several functionals alike. The model also assumes that H crowds only H, that bare metal atoms crowd only each other, that a co-reactant's own O, N, halogen, Si, B, Al or Zn species crowd only each other (but for O beside a halide or oxide precursor), and that all the rest crowd each other. In DFT's layers those groups do crowd each other. The assumption stands in for a real layer's defects and for reactions on top of it, so the groups' amounts can add up to more than a real face holds. One further run has a single group. Where a layer was calculated in two cells, and its lone fragment binds more strongly in the wider one than in the narrower, that gain is left out, as is any smaller repulsion."}, "checks_against_measurements": ["This model missed our pass mark against published processes (70% of each outcome right, and temperatures within 50 K, better than guessing their median and 75% in order). So did an earlier version, whose cases guided its changes. It ran at its own doses, on flat faces, and is fitted to no case, but wasn't built blind to any. Growth counted, self-limited or not, at any temperature that the paper tried, unless one foreign solid stayed favoured. The figures are rev-vdW-DF2's. Its new cases are too few for a pass. Of 6 processes that grew the metal, it grew it in 3, but all of those are just old cases with one more dose. In 6 that grew an oxide or a nitride, it grew no metal, but nothing else either. For 7 precursors, its temperatures of decomposition were a mean 219 K from the published ones (42% of the absolute temperature; +162 K with its sign), or 120 K (23%; +40 K) if their carbon can become graphite, against 85 K for guessing their median. Many of the published ones are only upper bounds, and one is disputed. On the old cases, which are no test of the changes, it grew the metal in 19 of the 24 that did (RPBE in 4, and rev-vdW-DF2 in 2 if every adsorbate crowds every other), and wrongly in 3 of the 11 that didn't. It was off by 78 K (16%; +58 K) in 18 lowest reported temperatures of growth, against 47 K for guessing, and by 267 K (50%; +255 K) in 8 of decomposition, or 126 K (24%; +37 K) with graphite, against 86 K. Temperatures outside 50 to 650 °C count as those ends, and without graphite 9 of the 15 precursors didn't decompose below 650 °C. Most of the processes that grew the metal burn the ligands of Ru, Rh or Ir, and none confirms the model's growth from a chloride, or of a silicide or an aluminide.", "Against the tabulated enthalpies of 26 whole reactions of 12 precursors (halides, carbonyls and RuO₄), for each molecule of precursor, the mean absolute error was 1.57 eV (47% of the mean size) in rev-vdW-DF2, 1.59 (47%) in r²SCAN+rVV10, 1.94 (57%) in optB88-vdW and 1.76 (52%) in RPBE. Every one was too far uphill in every method, so the methods' spread doesn't show this error. VASP repeated three of them in all but RPBE, and was a further 0.05 to 0.36 eV uphill (2% to 13% of the error). In rev-vdW-DF2, 93 differences between them of over 0.3 eV (5.1 on average) were 15% off, and 95% had the right sign. So rev-vdW-DF2 missed our pass mark (0.5 eV and 15%). For 3 that burn two precursors' ligands, the mean absolute error was 5.53 eV (8.9% of the mean size) in rev-vdW-DF2, 4.46 (7.1%) in r²SCAN+rVV10, 5.67 (9.1%) in optB88-vdW and 4.88 (7.8%) in RPBE. So rev-vdW-DF2 missed our pass mark (the same).", "Against 15 barriers of small molecules on Ru, Rh, Ir and NiAl, derived from measurements (three are those of functionals that match molecular beams, one of them RPBE), the mean absolute error was 0.41 eV (46% of the mean size) in rev-vdW-DF2, 0.50 (55%) in r²SCAN+rVV10, 0.35 (39%) in optB88-vdW and 0.16 (18%) in RPBE. On average rev-vdW-DF2 put the 7 from the gas 0.56 eV (77%) too low, the 5 splittings on the surface 0.29 eV (31%) too low and the 3 recombinations 0.28 eV (22%) too high. In rev-vdW-DF2, 29 differences between them of over 0.2 eV (0.87 on average) were 58% off, and 86% had the right sign. So rev-vdW-DF2 missed our pass mark (0.2 eV and 25%, with differences under 50% off and 85% right in sign). RPBE met it. Trends between faces are barely tested. No measured case had a halogen, a precursor or a large ligand, or was on Mo or a silicide.", "Against 9 binding energies of H, O and small molecules on Ru, Rh and Ir, derived from measurements, the mean absolute error was 0.33 eV (29% of the mean size) in rev-vdW-DF2, 0.49 (43%) in r²SCAN+rVV10, 0.33 (29%) in optB88-vdW and 0.29 (25%) in RPBE. In rev-vdW-DF2, all of them were too strong. RPBE's error is mostly that of NH₃ and two alkanes, which it binds too weakly or not at all. In rev-vdW-DF2, 7 differences between them of over 0.2 eV (0.61 on average) were 25% off, and 100% had the right sign. So rev-vdW-DF2 missed our pass mark (0.2 eV and 25%, with differences under 50% off and 85% right in sign). Trends between faces are barely tested. No measured case had a halogen, a precursor or a large ligand, or was on Mo or a compound."], "this_network": {"fragments": 48, "steps": {"with a saddle": 76}, "layers": 11}, "how_steps_are_given": "Each functional's list is the reaction energy and the barrier (electronic, in eV), and log10 of the rate constant per second at 200, 300 and 400 °C. All are for the bare face, and count from reactants that lie apart, so crowding changes them. A rate is the constant times each reactant's coverage, and a landing's is for one site at its dose's pressure. The bonds and the prefactor are rev-vdW-DF2's, and the prefactor goes with the electronic barrier at 300 °C. The lists of fastest steps rank only scissions, chosen transfers and desorption, and not additions or most other reverse steps, which may be faster.", "cycle": {"simulation": "rev-vdW-DF2's at 225 °C", "outcome": "unlimited growth, with solid C favoured", "its last cycle's balance for each Rh atom, to two figures, without traces but with side reactions, which an endless supply of gas can make huge": "Rh(CH2CHCH2)(CO)2(g) → Rh(s) + 1.5 C2H2(g) + 2 CO(g) + 0.99 H2(g)", "doubt": "For its gases to leave at 225 °C, the model's crowding has to weaken their binding: C2H2's by at least 1.0 eV. On a real face they may stay, or react in another way.", "route": "One closed route along that cycle's net flows, for one unit of Rh. Others run beside it, so its net reaction needn't be the balance. On balance this route takes up no CH3OH.", "net": {"reaction": "Rh(CH2CHCH2)(CO)2(g) → Rh(s) + 3/2 C2H2(g) + 2 CO(g) + H2(g)", "electronic energy, and free energy at 200, 300 and 400 °C with each gas at 1 bar, in eV": {"rev-vdW-DF2": [4.58, 1.88, 1.4, 0.92], "r²SCAN+rVV10": [4.89, 2.19, 1.71, 1.23], "optB88-vdW": [4.47, 1.76, 1.28, 0.8], "RPBE": [4.52, 1.82, 1.34, 0.86]}, "agreement": "The functionals agree on the sign at 300 °C, where they differ by up to 0.43 eV, or 30% of its mean size.", "by_other_methods": {"about": "Enthalpy at 298 K, partly from measurement. The gases and the solid's free atoms are in each method, in Gaussians, with rev-vdW-DF2's vibrations. The atoms condense by their elements' measured enthalpies of sublimation (CRC Handbook, 2000), and a compound forms from its elements in rev-vdW-DF2. It has no spin–orbit coupling, whose lowering of a heavy atom would put deposition further downhill. No rate or simulation uses it. Against the tabulated enthalpies of 12 reductions of gaseous halides and oxides by H₂, the mean absolute error was 0.46 eV (20% of the mean size) in ωB97M-V, 0.55 (23%) in ωB97M(2) and 0.35 (15%) in CCSD(T). So ωB97M-V missed our pass mark (0.5 eV and 15%). On the 26 reactions by which the slabs' methods were checked, the mean absolute error was 0.72 eV (21% of the mean size) in ωB97M-V, 0.85 (25%) in ωB97M(2) and 0.32 (9.4%) in CCSD(T). On the 3 that burn ligands, the mean absolute error was 1.68 eV (2.7% of the mean size) in ωB97M-V, 1.68 (2.7%) in ωB97M(2) and 0.32 (2.1%) in CCSD(T) (on the 1 that gave a value). No scored case had Rh or Ir.", "enthalpy_at_25_°C_eV": {"CCSD(T)": 3.33, "ωB97M-V": 3.06, "ωB97M(2)": 3.64}}}, "doses": [{"dose": "Rh(CH2CHCH2)(CO)2", "sum": "Rh(CH2CHCH2)(CO)2(g) → Rh(s) + 3/2 C2H2(g) + 2 CO(g) + H2(g)", "steps": [{"step": "Rh(CH2CHCH2)(CO)2(g) → Rh(CH2CHCH2)(CO)2*", "rev-vdW-DF2": [-3.27, 0.0, 3.8, 3.7, 3.7], "r²SCAN+rVV10": [-3.78, 0.0, 3.8, 3.7, 3.7], "optB88-vdW": [-3.25, 0.0, 3.8, 3.7, 3.7], "RPBE": [-1.63, 0.0, 3.8, 3.7, 3.7]}, {"step": "Rh(CH2CHCH2)(CO)2* → Rh(CH2CHCH2)(CO)* + CO*", "rev-vdW-DF2": [-0.11, 0.25, 10.7, 11.1, 11.5], "r²SCAN+rVV10": [-0.1, 0.24, 10.8, 11.3, 11.6], "optB88-vdW": [-0.07, 0.26, 10.6, 11.1, 11.4], "RPBE": [-0.14, 0.22, 11.1, 11.5, 11.7], "bonds_at_the_saddle": "Rh–C 2.76 Å", "log10_prefactor": 13.4}, {"step": "Rh(CH2CHCH2)(CO)* → Rh(CH2CHCH2)* + CO*", "rev-vdW-DF2": [0.08, 0.19, 10.6, 11.0, 11.2], "r²SCAN+rVV10": [0.12, 0.2, 10.5, 10.9, 11.1], "optB88-vdW": [0.13, 0.2, 10.5, 10.9, 11.1], "RPBE": [0.06, 0.21, 10.4, 10.8, 11.1], "bonds_at_the_saddle": "Rh–O 3.15 Å", "log10_prefactor": 12.6}, {"step": "Rh(CH2CHCH2)* → Rh* + CH2CHCH2*", "rev-vdW-DF2": [0.16, 0.38, 8.5, 9.1, 9.5], "r²SCAN+rVV10": [0.1, 0.34, 9.0, 9.5, 9.8], "optB88-vdW": [0.17, 0.41, 8.1, 8.8, 9.2], "RPBE": [0.56, 0.82, 3.8, 5.2, 6.2], "bonds_at_the_saddle": "Rh–C 2.18 Å", "log10_prefactor": 12.4}, {"step": "CH2CHCH2* → CH2CHCH* + H*", "rev-vdW-DF2": [0.06, 0.53, 8.2, 9.0, 9.5], "r²SCAN+rVV10": [0.0, 0.5, 8.6, 9.3, 9.8], "optB88-vdW": [0.17, 0.66, 6.9, 7.9, 8.6], "RPBE": [0.19, 0.68, 6.7, 7.7, 8.4], "bonds_at_the_saddle": "C–H 1.60 Å", "log10_prefactor": 13.7}, {"step": "CH2CHCH* → CH2CHC* + H*", "rev-vdW-DF2": [-0.22, 0.32, 10.7, 11.1, 11.4], "r²SCAN+rVV10": [-0.28, 0.3, 10.9, 11.3, 11.5], "optB88-vdW": [-0.15, 0.4, 9.9, 10.4, 10.8], "RPBE": [-0.17, 0.38, 10.1, 10.6, 11.0], "bonds_at_the_saddle": "C–H 1.57 Å", "log10_prefactor": 13.9}, {"step": "CH2CHC* → CHCHC* + H*", "rev-vdW-DF2": [0.02, 0.55, 8.4, 9.2, 9.8], "r²SCAN+rVV10": [-0.09, 0.49, 9.1, 9.8, 10.3], "optB88-vdW": [0.13, 0.66, 7.2, 8.2, 9.0], "RPBE": [0.15, 0.68, 7.0, 8.1, 8.9], "bonds_at_the_saddle": "C–H 1.58 Å", "log10_prefactor": 14.1}, {"step": "CHCHC* → CHC* + CH*", "rev-vdW-DF2": [-0.07, 1.14, 2.0, 4.1, 5.5], "r²SCAN+rVV10": [-0.16, 1.19, 1.5, 3.6, 5.1], "optB88-vdW": [0.0, 1.17, 1.7, 3.8, 5.2], "RPBE": [-0.01, 1.18, 1.6, 3.7, 5.2], "bonds_at_the_saddle": "C–C 2.00 Å", "log10_prefactor": 14.1}, {"step": "CHC* + H* → C2H2*", "rev-vdW-DF2": [-0.27, 0.7, 6.0, 7.3, 8.3], "r²SCAN+rVV10": [-0.17, 0.75, 5.4, 6.8, 7.8], "optB88-vdW": [-0.4, 0.7, 6.0, 7.3, 8.3], "RPBE": [-0.39, 0.7, 6.0, 7.3, 8.2], "bonds_at_the_saddle": "C–H 1.61 Å", "log10_prefactor": 13.5}, {"step": "CO* → CO(g)", "times": "2", "rev-vdW-DF2": [2.1, 2.1, -5.7, -1.9, 0.7], "r²SCAN+rVV10": [2.3, 2.3, -7.8, -3.7, -0.8], "optB88-vdW": [2.0, 2.0, -4.6, -1.0, 1.5], "RPBE": [1.58, 1.58, -0.2, 2.7, 4.6], "log10_prefactor": 16.6}, {"step": "2 CH* → C2H2*", "times": "1/2", "rev-vdW-DF2": [0.46, 1.14, 0.6, 2.8, 4.3], "r²SCAN+rVV10": [0.57, 1.21, -0.1, 2.1, 3.7], "optB88-vdW": [0.4, 1.13, 0.7, 2.9, 4.4], "RPBE": [0.4, 1.13, 0.8, 2.9, 4.4], "bonds_at_the_saddle": "C–C 2.31 Å", "log10_prefactor": 12.8}, {"step": "C2H2* → C2H2(g)", "times": "3/2", "rev-vdW-DF2": [2.86, 2.86, -13.0, -7.8, -4.2], "r²SCAN+rVV10": [3.15, 3.15, -16.1, -10.4, -6.4], "optB88-vdW": [2.71, 2.71, -11.5, -6.6, -3.1], "RPBE": [2.1, 2.1, -5.0, -1.2, 1.5], "log10_prefactor": 17.3}, {"step": "2 H* → H2*, with no saddle by assumption", "note": "Many starts of H2* fell apart as they relaxed on the learned potential PET-MAD, so the simulation lets it split and rejoin with no saddle, beside any path that has one. DFT didn't test that.", "reaction_energy_eV": {"rev-vdW-DF2": 0.57, "r²SCAN+rVV10": 0.62, "optB88-vdW": 0.53, "RPBE": 0.53}}, {"step": "H2* → H2(g)", "rev-vdW-DF2": [0.47, 0.47, 9.4, 10.2, 10.7], "r²SCAN+rVV10": [0.65, 0.65, 7.4, 8.6, 9.3], "optB88-vdW": [0.39, 0.39, 10.3, 10.9, 11.3], "RPBE": [0.22, 0.22, 12.0, 12.3, 12.6], "log10_prefactor": 14.3}, {"step": "Rh* → Rh(s)", "reaction_energy_eV": {"rev-vdW-DF2": -1.55, "r²SCAN+rVV10": -1.62, "optB88-vdW": -1.47, "RPBE": -1.36}}]}]}, "competing_reactions": {"fastest_steps_of_each_reactant_and_ligand": {"Rh(CH2CHCH2)(CO)2*": [{"step": "Rh(CH2CHCH2)(CO)2* → Rh(CH2CHCH2)(CO)* + CO*", "values": "as above"}, {"step": "Rh(CH2CHCH2)(CO)2* → Rh(CO)2* + CH2CHCH2*", "note": "Its top is the highest of several saddles.", "rev-vdW-DF2": [-0.18, 0.53, 7.6, 8.4, 9.0], "r²SCAN+rVV10": [-0.3, 0.5, 7.9, 8.7, 9.2], "optB88-vdW": [-0.08, 0.61, 6.8, 7.8, 8.4], "RPBE": [0.23, 0.93, 3.4, 4.9, 6.0], "bonds_at_the_saddle": "Rh–C 2.20 Å", "log10_prefactor": 13.1}, {"step": "Rh(CH2CHCH2)(CO)2* → Rh(CH2CHCH)(CO)2* + H*", "rev-vdW-DF2": [-0.18, 0.69, 6.8, 7.7, 8.4], "r²SCAN+rVV10": [-0.32, 0.57, 8.0, 8.7, 9.3], "optB88-vdW": [-0.02, 0.89, 4.6, 5.9, 6.8], "RPBE": [0.27, 1.21, 1.2, 3.1, 4.5], "bonds_at_the_saddle": "C–H 1.56 Å", "log10_prefactor": 13.8}, {"step": "Rh(CH2CHCH2)(CO)2* → Rh(CH2CHCH2)(CO)2(g)", "rev-vdW-DF2": [3.27, 3.27, -15.7, -9.8, -5.7], "r²SCAN+rVV10": [3.78, 3.78, -21.2, -14.3, -9.5], "optB88-vdW": [3.25, 3.25, -15.5, -9.7, -5.5], "RPBE": [1.63, 1.63, 1.7, 4.6, 6.6], "log10_prefactor": 18.9}], "CH3OH*": [{"step": "CH3OH* → CH3OH(g)", "rev-vdW-DF2": [0.66, 0.66, 9.6, 10.7, 11.4], "r²SCAN+rVV10": [0.82, 0.82, 7.9, 9.2, 10.1], "optB88-vdW": [0.7, 0.7, 9.2, 10.3, 11.1], "RPBE": [0.03, 0.03, 13.0, 13.1, 13.1], "log10_prefactor": 16.5}, {"step": "CH3OH* → CH2OH* + H*", "rev-vdW-DF2": [-0.13, 0.68, 6.4, 7.4, 8.1], "r²SCAN+rVV10": [-0.22, 0.65, 6.8, 7.7, 8.4], "optB88-vdW": [-0.04, 0.79, 5.2, 6.4, 7.3], "RPBE": [0.12, 0.89, 4.1, 5.5, 6.5], "bonds_at_the_saddle": "C–H 1.47 Å", "log10_prefactor": 13.4}, {"step": "CH3OH* → CH3O* + H*", "rev-vdW-DF2": [-0.2, 0.81, 6.1, 7.2, 8.0], "r²SCAN+rVV10": [-0.3, 0.86, 5.6, 6.8, 7.7], "optB88-vdW": [-0.15, 0.85, 5.7, 6.9, 7.8], "RPBE": [0.04, 0.93, 4.8, 6.1, 7.1], "bonds_at_the_saddle": "O–H 1.56 Å", "log10_prefactor": 14.3}], "CH2CHCH2*": [{"step": "CH2CHCH2* → CH2CHCH* + H*", "values": "as above"}], "CO*": [{"step": "CO* → CO(g)", "values": "as above"}, {"step": "CO* → C* + O*", "rev-vdW-DF2": [0.96, 2.8, -16.9, -11.8, -8.2], "r²SCAN+rVV10": [0.79, 2.83, -17.2, -12.1, -8.4], "optB88-vdW": [1.0, 2.84, -17.4, -12.2, -8.5], "RPBE": [1.24, 3.04, -19.5, -13.9, -10.0], "bonds_at_the_saddle": "C–O 1.86 Å", "log10_prefactor": 12.8}]}, "the_precursor_alone": {"about": "One dose and purge of the precursor on the clean face at 400 °C, in rev-vdW-DF2's simulation.", "gases_given_off_less_taken_up_per_nm2": {"CO(g)": 610, "C2H2(g)": 450, "H2(g)": 310, "Rh(CH2CHCH2)(CO)2(g)": -300, "CH3CHCH2(g)": 0.23}, "left_on_each_nm2": {"CCHC*": 3.6, "C2*": 0.52, "C*": 0.12}, "one_of_its_routes": "Rh(CH2CHCH2)(CO)2(g) → Rh(s) + 3/2 C2H2(g) + 2 CO(g) + H2(g)", "steps": [{"step": "Rh(CH2CHCH2)(CO)2(g) → Rh(CH2CHCH2)(CO)2*", "values": "as above"}, {"step": "Rh(CH2CHCH2)(CO)2* → Rh(CH2CHCH2)(CO)* + CO*", "values": "as above"}, {"step": "Rh(CH2CHCH2)(CO)* → Rh(CH2CHCH2)* + CO*", "values": "as above"}, {"step": "Rh(CH2CHCH2)* → Rh* + CH2CHCH2*", "values": "as above"}, {"step": "CH2CHCH2* → CH2CHCH* + H*", "values": "as above"}, {"step": "CH2CHCH* → CH2CHC* + H*", "values": "as above"}, {"step": "CH2CHC* → CHCHC* + H*", "values": "as above"}, {"step": "CHCHC* → CCHC* + H*", "rev-vdW-DF2": [0.23, 0.75, 6.4, 7.6, 8.4], "r²SCAN+rVV10": [0.19, 0.75, 6.4, 7.6, 8.4], "optB88-vdW": [0.32, 0.84, 5.5, 6.8, 7.8], "RPBE": [0.29, 0.81, 5.8, 7.1, 8.0], "bonds_at_the_saddle": "C–H 1.63 Å", "log10_prefactor": 14.2}, {"step": "CCHC* → CHC* + C*", "rev-vdW-DF2": [-0.02, 1.13, 2.1, 4.2, 5.6], "r²SCAN+rVV10": [-0.18, 1.13, 2.2, 4.2, 5.6], "optB88-vdW": [0.04, 1.13, 2.2, 4.2, 5.6], "RPBE": [0.07, 1.18, 1.6, 3.7, 5.2], "bonds_at_the_saddle": "C–C 2.15 Å", "log10_prefactor": 14.1}, {"step": "CHC* + H* → C2H2*", "values": "as above"}, {"step": "CO* → CO(g)", "times": "2", "values": "as above"}, {"step": "C* + H* → CH*", "rev-vdW-DF2": [-0.28, 0.74, 5.5, 6.9, 7.8], "r²SCAN+rVV10": [-0.17, 0.82, 4.7, 6.2, 7.3], "optB88-vdW": [-0.35, 0.74, 5.5, 6.9, 7.9], "RPBE": [-0.37, 0.73, 5.6, 7.0, 8.0], "bonds_at_the_saddle": "C–H 1.61 Å", "log10_prefactor": 13.4}, {"step": "2 CH* → C2H2*", "times": "1/2", "values": "as above"}, {"step": "C2H2* → C2H2(g)", "times": "3/2", "values": "as above"}, {"step": "2 H* → H2*, with no saddle by assumption", "values": "as above"}, {"step": "H2* → H2(g)", "values": "as above"}, {"step": "Rh* → Rh(s)", "values": "as above"}]}, "by_thermodynamics": {"about": "Each reactant's most favourable overall reaction by itself or with the film, whatever its rate, among the calculated solids and this network's gases, by rev-vdW-DF2's free energy at 300 °C.", "Rh(CH2CHCH2)(CO)2": {"reaction": "Rh(CH2CHCH2)(CO)2(g) → Rh(s) + 11/4 C(s) + CO2(g) + 5/4 CH4(g)", "electronic energy, and free energy at 200, 300 and 400 °C with each gas at 1 bar, in eV": {"rev-vdW-DF2": [-2.98, -3.39, -3.47, -3.55], "r²SCAN+rVV10": [-3.1, -3.51, -3.59, -3.67], "optB88-vdW": [-2.92, -3.33, -3.41, -3.49], "RPBE": [-2.18, -2.58, -2.67, -2.74]}, "agreement": "The functionals agree on the sign at 300 °C, where they differ by up to 0.92 eV, or 28% of its mean size."}, "CH3OH": {"reaction": "CH3OH(g) → 1/4 CO2(g) + 3/4 CH4(g) + 1/2 H2O(g)", "electronic energy, and free energy at 200, 300 and 400 °C with each gas at 1 bar, in eV": {"rev-vdW-DF2": [-0.68, -0.99, -1.04, -1.09], "r²SCAN+rVV10": [-0.7, -1.01, -1.06, -1.11], "optB88-vdW": [-0.68, -0.99, -1.04, -1.1], "RPBE": [-0.78, -1.09, -1.15, -1.2]}, "agreement": "The functionals agree on the sign at 300 °C, where they differ by up to 0.11 eV, or 10% of its mean size."}}, "decomposition_in_the_gas": {"method": "Single points in Gaussian bases in our DFT code, on PBE0-D3(BJ) structures, for the single steps that a search with the learned potential OrbMol-v2 found likeliest. Saddles have transition-state theory's rates, and bonds that break without one a ceiling, from rejoining at every collision. The rates are for 10 Pa of the vapour in 100 Pa of N2, and are forward ones alone, so less is lost where the products rejoin. Surfaces, chains and routes of several steps aren't counted, and can be far faster. Against 5 measured rates of silanes' and aluminium alkyls' eliminations at high pressure, the rates were off by a mean factor of 18.1 in ωB97M-V, 19.8 in PBE0-D3(BJ) and 86.0 in r²SCAN-D4. As free-energy barriers, in ωB97M-V, 8 differences between them of over 0.2 eV (0.68 on average) were 29% off, and 100% had the right sign. So ωB97M-V missed our pass mark (tenfold, with differences under 50% off and 85% right in sign). No transition metal's rate was checked, nor the slowing at low pressure. These rates aren't in the simulation.", "Rh(CH2CHCH2)(CO)2": {"fastest_at_400_°C": "Rh(CH2CHCH2)(CO)2 → Rh(CH2CHCH2)(CO) + CO", "log10 of a ceiling on the calculated channels' forward rate per second at 200, 300 and 400 °C": {"ωB97M-V": [-1.3, 1.8, 3.7], "PBE0-D3(BJ)": [-3.8, 0.0, 2.5], "r²SCAN-D4": [-5.3, -1.3, 1.5], "ωB97M(2)": [-3.3, 0.4, 2.8], "CCSD(T)": [-2.2, 1.2, 3.3]}}, "CH3OH": {"fastest_at_400_°C": "CH3OH → CH3 + OH", "log10 of a ceiling on the calculated channels' forward rate per second at 200, 300 and 400 °C": {"ωB97M-V": [-27.2, -20.1, -15.0], "PBE0-D3(BJ)": [-26.3, -19.3, -14.4], "r²SCAN-D4": [-24.5, -17.9, -13.2], "ωB97M(2)": [-27.5, -20.3, -15.2], "CCSD(T)": [-26.8, -19.7, -14.8]}}}}, "simulated_growth": {"about": "Simulated every 25 °C. Growth is the metal's atoms a nm² in the last cycle, and counts from 0.15. It's unlimited, as in chemical vapour deposition, if it's over 30 or if a dose of the precursor by itself still deposits over a quarter as much after 200 to 1,900 s of it, on the shared steps, which lack any traps or routes that this cycle's add. That deposit may then still be changing, by tenfold or more. What one reactant deposits otherwise is named at about that share, and etching is a net loss of the metal. Such rates assume an endless supply of gas. Self-limited growth needn't be saturated, since the cycle may clear the residues that stop a reactant by itself. A window is where growth is self-limited, the metal's share of the deposit is within 9 at.% of the film's, the precursor doesn't go on depositing with its residues, and no foreign solid is named. One is named only if it's favoured at the end of every dose (in unlimited growth, of the precursor's), among the elements and the incomplete set of compounds, nearly all binary, that were calculated. The face also has to hold over one atom a nm² of each of its foreign elements, even if only in whole ligands, so a solid may be favoured within a window too. Of several, the one that gains most for each of its atoms is named, though another may be more stable. All four functionals put every checked deposition from a halide, a carbonyl or RuO4 too far uphill, by about half of its enthalpy's mean size, so a lack of growth, or etching, may be false even where they agree.", "doubt": "The precursor's carbon has no sink in the model's main runs, so any that stays shuts the face, and limits the growth by assumption. A lack of deposition by the precursor alone, or a window's upper end, is therefore no sign that it's stable. In the other limit, if its carbon can also become graphite with no barrier, which may be too easy, the precursor alone first goes on depositing at 200 °C in rev-vdW-DF2. Only bare C atoms and chains become graphite, so any other fragments can jam the face, and delay that by over 100 K.", "rev-vdW-DF2": {"outcomes": {"50 to 200 °C": "no growth of Rh, with solid C favoured", "225 to 650 °C": "unlimited growth, with solid C favoured"}, "°C": [100, 150, 200, 250, 300, 350, 400], "Rh in a cycle": [0, 0.0071, 0.051, 1.2, 13, 77, 300], "Rh from the precursor alone, with no sink for its carbon": [0, 0, 0.053, 1.2, 13, 77, 300], "Rh from the precursor alone, if its residues can form solids, and its carbon graphite, with no barrier": [0, 0, 4.1, 6.1, 40, 430, 3400], "C left in broken ligands by its first dose": [7.2, 12, 12, 12, 12, 12, 12], "at_200_°C_where_the_cycles_give_no_growth": {"left_on_each_nm2": {"CCHC*": 4.0}, "most_limiting_step": "CCHC* → CHC* + C*, in the dose and purge of Rh(CH2CHCH2)(CO)2. Its barrier on the bare face is 1.13 eV. Made ten times faster both ways, it raises the growth a few cycles later from 0.051 to 0.12, the most of 13 tried that pile up no residue. Over the last 20 of 200 more cycles the mean growth is 0.12 with that haste, and 0.051 without."}}, "r²SCAN+rVV10": {"outcomes": {"50 to 200 °C": "no growth of Rh, with solid C favoured", "225 to 650 °C": "unlimited growth, with solid C favoured"}, "°C": [100, 150, 200, 250, 300, 350, 400], "Rh in a cycle": [0.0061, 0, 0.073, 0.54, 6.2, 46, 220], "Rh from the precursor alone, with no sink for its carbon": [0.009, 0, 0.043, 0.53, 6.2, 46, 220], "Rh from the precursor alone, if its residues can form solids, and its carbon graphite, with no barrier": [0.009, 0, 0.085, 5.0, 18, 170, 1400], "C left in broken ligands by its first dose": [7.1, 7.9, 12, 12, 12, 12, 12], "at_200_°C_where_the_cycles_give_no_growth": {"left_on_each_nm2": {"CCHC*": 4.1, "CH3C*": 0.083}, "most_limiting_step": "C2H2* → C2H2(g), in the dose and purge of CH3OH. Its barrier on the bare face is 3.15 eV. Made ten times faster both ways, it raises the growth a few cycles later from 0.073 to 0.12, the most of 11 tried that pile up no residue. Over the last 20 of 200 more cycles the mean growth is 0.12 with that haste, and 0.073 without."}}, "optB88-vdW": {"outcomes": {"50 to 175 °C": "no growth of Rh, with solid C favoured", "200 to 650 °C": "unlimited growth, with solid C favoured"}, "°C": [100, 150, 200, 250, 300, 350, 400], "Rh in a cycle": [0, 0.024, 0.18, 4.6, 69, 610, 3100], "Rh from the precursor alone, with no sink for its carbon": [0, 0.0088, 0.18, 4.6, 69, 610, 3100], "Rh from the precursor alone, if its residues can form solids, and its carbon graphite, with no barrier": [0, 0.0099, 4.2, 9.3, 90, 940, 6900], "C left in broken ligands by its first dose": [7.5, 12, 12, 12, 12, 12, 12], "at_175_°C_where_the_cycles_give_no_growth": {"left_on_each_nm2": {"CCHC*": 4.0}, "most_limiting_step": "CHCHC* → CHC* + CH*, in the dose and purge of Rh(CH2CHCH2)(CO)2. Its barrier on the bare face is 1.17 eV. Made ten times faster both ways, it raises the growth a few cycles later from 0.049 to 0.2, the most of 12 tried that pile up no residue. Over the last 20 of 200 more cycles the mean growth is 0.2 with that haste, and 0.049 without."}}, "RPBE": {"outcomes": {"50 to 175 °C": "no growth of Rh, with solid C favoured", "200 to 650 °C": "unlimited growth, with solid C favoured"}, "°C": [100, 150, 200, 250, 300, 350, 400], "Rh in a cycle": [0, 0.024, 0.59, 9.3, 64, 180, 360], "Rh from the precursor alone, with no sink for its carbon": [0, 0.015, 0.54, 9.2, 64, 180, 360], "Rh from the precursor alone, if its residues can form solids, and its carbon graphite, with no barrier": [0, 0.043, 4.3, 22, 390, 9000, 140000], "C left in broken ligands by its first dose": [8.1, 10, 10, 9.8, 8.8, 7.5, 6.5], "at_175_°C_where_the_cycles_give_no_growth": {"left_on_each_nm2": {"CCHC*": 3.6}, "most_limiting_step": "CCHC* → CHC* + C*, in the dose and purge of Rh(CH2CHCH2)(CO)2. Its barrier on the bare face is 1.18 eV. Made ten times faster both ways, it raises the growth a few cycles later from 0.12 to 0.41, the most of 16 tried that pile up no residue. Over the last 20 of 200 more cycles the mean growth is 0.41 with that haste, and 0.12 without."}}, "rev-vdW-DF2, if every adsorbate crowds every other": {"50 to 175 °C": "no growth of Rh, with solid C favoured", "200 to 650 °C": "unlimited growth, with solid C favoured"}}, "one_simulated_cycle": {"about": "Cycle 21 of rev-vdW-DF2's simulation at 225 °C, on each nm². Only the largest amounts are given.", "doses": [{"dose": "Rh(CH2CHCH2)(CO)2", "gases_given_off_less_taken_up": {"CO(g)": 0.5, "C2H2(g)": 0.37, "Rh(CH2CHCH2)(CO)2(g)": -0.25, "H2(g)": 0.24}, "left_after_its_purge": {"CCHC*": 4.0}}, {"dose": "CH3OH", "gases_given_off_less_taken_up": {}, "left_after_its_purge": {"CCHC*": 4.0}}]}, "simulated_window_up_to_400_°C": {"rev-vdW-DF2": "none", "r²SCAN+rVV10": "none", "optB88-vdW": "none", "RPBE": "none", "agreement": "No functional has one.", "rev-vdW-DF2, if every adsorbate crowds every other": "none"}}